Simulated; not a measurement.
{"formula": "ZrSe2", "space_group": "P-3m1", "property": "optical phonons", "units": {"highest phonon at Γ without LO–TO splitting": "cm⁻¹", "highest phonon at Γ with LO–TO splitting": "cm⁻¹", "TO phonon at Γ": "cm⁻¹", "LO phonon at Γ": "cm⁻¹"}, "notes": ["The starting structure is a calculated one from the Materials Project, with 3 atoms in the primitive cell.", "A method without structure_from relaxed the crystal itself. Its time sums all of its runs on this crystal, with any search of magnetic orders. A method with structure_from starts from that ground state, whose runs its time leaves out, and so does one with relaxed_again_from, which then relaxes the crystal by its own method. Runs on elements and free atoms, which many crystals share, are mostly left out too. Machines differ, so like runs' times can differ severalfold. K-points are counted before symmetry."], "notes_on_several_methods": [{"methods": ["B3LYP in our DFT code, on the structure from B3LYP", "PBE0 in our DFT code, on the structure from PBE0", "r²SCAN0 in our DFT code, on the structure from r²SCAN0", "r²SCANh in our DFT code, on the structure from r²SCANh"], "note": "Those differ slightly, which adds to the error of any difference between the runs, and can by itself fail a check."}], "caution": "Some of these results are doubtful; see the notes after them.", "calculated": {"learned potentials": [{"method": "PET-MAD, harmonic, on a structure that the potential relaxed and DFT didn't", "program": "the learned potential PET-MAD", "relaxed_again_from": "r²SCAN+rVV10", "calculation": "harmonic phonons in a learned potential", "notes": ["PET-MAD learned no dispersion forces, so the low modes that move whole layers, chains or molecules are unsure."], "values": {"highest phonon at Γ without LO–TO splitting": 250}, "vCPU_hours": 0.034, "longest_run": "phonopy, phonon spectrum and thermal properties from given force constants (3 atoms): 1 s on 4 vCPUs (AMD EPYC)"}, {"method": "PET-OMAD, harmonic, on a structure that the potential relaxed and DFT didn't", "program": "the learned potential PET-OMAD", "relaxed_again_from": "r²SCAN+rVV10", "calculation": "harmonic phonons in a learned potential", "notes": ["PET-OMAD learned no dispersion forces, so the low modes that move whole layers, chains or molecules are unsure."], "values": {"highest phonon at Γ without LO–TO splitting": 252}, "vCPU_hours": 0.026, "longest_run": "phonopy, phonon dispersion from given force constants (3 atoms): 2 s on 4 vCPUs (AMD EPYC)"}, {"method": "PET-OMat, harmonic, on a structure that the potential relaxed and DFT didn't", "program": "the learned potential PET-OMat", "relaxed_again_from": "r²SCAN+rVV10", "calculation": "harmonic phonons in a learned potential", "notes": ["PET-OMat learned no dispersion forces, so the low modes that move whole layers, chains or molecules are unsure."], "values": {"highest phonon at Γ without LO–TO splitting": 241}, "vCPU_hours": 0.022, "longest_run": "phonopy, phonon dispersion from given force constants (3 atoms): 2 s on 4 vCPUs (AMD EPYC)"}], "the local density approximation": [{"method": "LDA", "program": "our DFT code", "structure_from": "LDA", "calculation": "lattice dynamics at Γ", "qualified_as": {"highest phonon at Γ with LO–TO splitting": "the same as without the splitting, since it is a metal in LDA"}, "values": {"highest phonon at Γ without LO–TO splitting": 251, "highest phonon at Γ with LO–TO splitting": 251}, "vCPU_hours": 0.17, "longest_run": "Our DFT code, LDA DFPT Γ-point phonons with their ground state (3 atoms, 3,564 k-points): 39 s on 16 vCPUs (AMD EPYC)"}], "GGAs": [{"method": "BLYP", "program": "our DFT code", "structure_from": "BLYP", "calculation": "lattice dynamics at Γ", "caution": "Some of these results are doubtful; see the notes after them.", "values": {"highest phonon at Γ without LO–TO splitting": 232}, "vCPU_hours": 0.016, "longest_run": "Our DFT code, BLYP DFPT Γ-point phonons with their ground state (3 atoms, 192 k-points, cell with vacuum): 14 s on 4 vCPUs (AMD EPYC)"}, {"method": "BLYP", "program": "our DFT code", "structure_from": "BLYP", "calculation": "the dielectric response", "qualified_as": {"TO phonon at Γ": "the highest polar mode's", "LO phonon at Γ": "the highest of several in any direction"}, "caution": "Some of these results are doubtful; see the notes after them.", "values": {"highest phonon at Γ with LO–TO splitting": 235, "TO phonon at Γ": 232, "LO phonon at Γ": 235}, "vCPU_hours": 0.067, "longest_run": "Our DFT code, BLYP DFPT Γ-point phonons, permittivity and Born charges with their ground state (3 atoms, 192 k-points, 867-point k-mesh for the density and further k-points of its own for the field's response, cell with vacuum): 60 s on 4 vCPUs (Intel Xeon)", "notes_on_the_results": {"notes": ["In BLYP, whose gaps are usually too narrow, the least direct gap is only 1.16 eV, so ε∞, which screens the LO–TO splitting, may be too large."]}}, {"method": "PBE", "program": "our DFT code", "structure_from": "PBE", "calculation": "lattice dynamics at Γ", "values": {"highest phonon at Γ without LO–TO splitting": 241}, "vCPU_hours": 0.021, "longest_run": "Our DFT code, PBE DFPT Γ-point phonons with their ground state (3 atoms, 320 k-points): 19 s on 4 vCPUs (Intel Xeon)"}, {"method": "PBE", "program": "our DFT code", "structure_from": "PBE", "calculation": "the dielectric response", "qualified_as": {"TO phonon at Γ": "the highest polar mode's", "LO phonon at Γ": "the highest of several in any direction"}, "caution": "Some of these results are doubtful; see the notes after them.", "values": {"highest phonon at Γ with LO–TO splitting": 249, "TO phonon at Γ": 241, "LO phonon at Γ": 249}, "vCPU_hours": 0.18, "longest_run": "Our DFT code, PBE DFPT Γ-point phonons, permittivity and Born charges with their ground state (3 atoms, 320 k-points, 2,048-point k-mesh for the field's response in a reduced basis): 2.6 min on 4 vCPUs (Intel Xeon)", "notes_on_the_results": {"notes": ["In PBE, whose gaps are usually too narrow, the least direct gap is only 1.11 eV, so ε∞, which screens the LO–TO splitting, may be too large."]}}, {"method": "PBEsol", "program": "our DFT code", "structure_from": "PBEsol", "calculation": "lattice dynamics at Γ", "values": {"highest phonon at Γ without LO–TO splitting": 247}, "vCPU_hours": 0.3, "longest_run": "Our DFT code, PBEsol DFPT Γ-point phonons with their ground state (3 atoms, 3,300 k-points): 68 s on 16 vCPUs (AMD EPYC)"}, {"method": "PBEsol, harmonic, on the crystal relaxed again in that", "program": "our DFT code", "relaxed_again_from": "r²SCAN+rVV10", "calculation": "harmonic phonons", "caution": "Some of these results are doubtful; see the notes after them.", "values": {"highest phonon at Γ without LO–TO splitting": 247}, "vCPU_hours": 3.6, "longest_run": "Our DFT code, PBEsol single point (12 atoms, 576 k-points): 81 s on 16 vCPUs (Intel Xeon)", "notes_on_the_results": {"notes": ["The crystal was first relaxed again in that method, from 25.61 to 24.64 Å³ per atom. That method has no dispersion forces, so the low modes that move whole layers, chains or molecules are unsure.", "The band gap in PBEsol is too small for Born charges, so the LO–TO splitting is left out near Γ, and the top of each band of modes may be too low."]}}, {"method": "revPBE", "program": "our DFT code", "structure_from": "revPBE", "calculation": "lattice dynamics at Γ", "caution": "Some of these results are doubtful; see the notes after them.", "values": {"highest phonon at Γ without LO–TO splitting": 242}, "vCPU_hours": 0.01, "longest_run": "Our DFT code, revPBE DFPT Γ-point phonons with their ground state (3 atoms, 243 k-points): 9 s on 4 vCPUs (AMD EPYC)"}, {"method": "revPBE", "program": "our DFT code", "structure_from": "revPBE", "calculation": "the dielectric response", "qualified_as": {"TO phonon at Γ": "the highest polar mode's", "LO phonon at Γ": "the highest of several in any direction"}, "caution": "Some of these results are doubtful; see the notes after them.", "values": {"highest phonon at Γ with LO–TO splitting": 246, "TO phonon at Γ": 242, "LO phonon at Γ": 246}, "vCPU_hours": 0.088, "longest_run": "Our DFT code, revPBE DFPT Γ-point phonons, permittivity and Born charges with their ground state (3 atoms, 243 k-points, 1,125-point k-mesh for the density and further k-points of its own for the field's response): 79 s on 4 vCPUs (Intel Xeon)", "notes_on_the_results": {"notes": ["In revPBE, whose gaps are usually too narrow, the least direct gap is only 1.17 eV, so ε∞, which screens the LO–TO splitting, may be too large."]}}, {"method": "RPBE", "program": "our DFT code", "structure_from": "RPBE", "calculation": "lattice dynamics at Γ", "caution": "Some of these results are doubtful; see the notes after them.", "values": {"highest phonon at Γ without LO–TO splitting": 239}, "vCPU_hours": 0.01, "longest_run": "Our DFT code, RPBE DFPT Γ-point phonons with their ground state (3 atoms, 243 k-points): 9 s on 4 vCPUs (AMD EPYC)"}, {"method": "RPBE", "program": "our DFT code", "structure_from": "RPBE", "calculation": "the dielectric response", "qualified_as": {"TO phonon at Γ": "the highest polar mode's", "LO phonon at Γ": "the highest of several in any direction"}, "caution": "Some of these results are doubtful; see the notes after them.", "values": {"highest phonon at Γ with LO–TO splitting": 245, "TO phonon at Γ": 239, "LO phonon at Γ": 245}, "vCPU_hours": 0.16, "longest_run": "Our DFT code, RPBE DFPT Γ-point phonons, permittivity and Born charges with their ground state (3 atoms, 243 k-points, 3,087-point k-mesh for the density and further k-points of its own for the field's response): 2.5 min on 4 vCPUs (Intel Xeon)", "notes_on_the_results": {"notes": ["In RPBE, whose gaps are usually too narrow, the least direct gap is only 1.18 eV, so ε∞, which screens the LO–TO splitting, may be too large."]}}], "GGAs with dispersion forces": [{"method": "BEEF-vdW", "program": "VASP 6.6.1", "structure_from": "BEEF-vdW", "calculation": "lattice dynamics at Γ", "values": {"highest phonon at Γ without LO–TO splitting": 239}}, {"method": "optB86b-vdW", "program": "VASP 6.6.1", "structure_from": "optB86b-vdW", "calculation": "lattice dynamics at Γ", "values": {"highest phonon at Γ without LO–TO splitting": 245}}, {"method": "optB88-vdW", "program": "VASP 6.6.1", "structure_from": "optB88-vdW", "calculation": "lattice dynamics at Γ", "values": {"highest phonon at Γ without LO–TO splitting": 240}}, {"method": "PBE+D3", "program": "our DFT code", "structure_from": "PBE+D3", "calculation": "lattice dynamics at Γ", "values": {"highest phonon at Γ without LO–TO splitting": 249}, "vCPU_hours": 0.16, "longest_run": "Our DFT code, PBE+D3 DFPT Γ-point phonons with their ground state (3 atoms, 3,300 k-points): 37 s on 16 vCPUs (AMD EPYC)"}, {"method": "rev-vdW-DF2", "program": "VASP 6.6.1", "structure_from": "rev-vdW-DF2", "calculation": "lattice dynamics at Γ", "values": {"highest phonon at Γ without LO–TO splitting": 243}}, {"method": "revPBE+D3", "program": "our DFT code", "structure_from": "revPBE+D3", "calculation": "lattice dynamics at Γ", "qualified_as": {"highest phonon at Γ with LO–TO splitting": "the same as without the splitting, since it is a metal in revPBE+D3"}, "values": {"highest phonon at Γ without LO–TO splitting": 257, "highest phonon at Γ with LO–TO splitting": 257}, "vCPU_hours": 0.12, "longest_run": "Our DFT code, revPBE+D3 DFPT Γ-point phonons with their ground state (3 atoms, 3,300 k-points): 28 s on 16 vCPUs (AMD EPYC)"}, {"method": "rVV10", "program": "VASP 6.6.1", "structure_from": "rVV10", "calculation": "lattice dynamics at Γ", "values": {"highest phonon at Γ without LO–TO splitting": 234}}, {"method": "vdW-DF-cx", "program": "VASP 6.6.1", "structure_from": "vdW-DF-cx", "calculation": "lattice dynamics at Γ", "values": {"highest phonon at Γ without LO–TO splitting": 248}}, {"method": "vdW-DF2", "program": "VASP 6.6.1", "structure_from": "vdW-DF2", "calculation": "lattice dynamics at Γ", "values": {"highest phonon at Γ without LO–TO splitting": 221}}, {"method": "vdW-DF3-opt2", "program": "VASP 6.6.1", "structure_from": "vdW-DF3-opt2", "calculation": "lattice dynamics at Γ", "values": {"highest phonon at Γ without LO–TO splitting": 244}}], "meta-GGAs": [{"method": "LAK", "program": "VASP 6.6.1", "structure_from": "LAK", "calculation": "lattice dynamics at Γ", "values": {"highest phonon at Γ without LO–TO splitting": 245}}, {"method": "MS2", "program": "VASP 6.6.1", "structure_from": "MS2", "calculation": "lattice dynamics at Γ", "values": {"highest phonon at Γ without LO–TO splitting": 251}}, {"method": "OFR2", "program": "VASP 6.6.1", "structure_from": "OFR2", "calculation": "lattice dynamics at Γ", "values": {"highest phonon at Γ without LO–TO splitting": 251}}, {"method": "revTPSS", "program": "VASP 6.6.1", "structure_from": "revTPSS", "calculation": "lattice dynamics at Γ", "values": {"highest phonon at Γ without LO–TO splitting": 249}}, {"method": "r²SCAN", "program": "our DFT code", "structure_from": "r²SCAN", "calculation": "lattice dynamics at Γ", "values": {"highest phonon at Γ without LO–TO splitting": 249}, "vCPU_hours": 0.031, "longest_run": "Our DFT code, r²SCAN DFPT Γ-point phonons with their ground state (3 atoms, 320 k-points): 28 s on 4 vCPUs (AMD EPYC)"}, {"method": "r²SCAN", "program": "our DFT code", "structure_from": "r²SCAN", "calculation": "the dielectric response", "qualified_as": {"TO phonon at Γ": "the highest polar mode's", "LO phonon at Γ": "the highest of several in any direction"}, "caution": "Some of these results are doubtful; see the notes after them.", "values": {"highest phonon at Γ with LO–TO splitting": 260, "TO phonon at Γ": 249, "LO phonon at Γ": 260}, "vCPU_hours": 0.074, "longest_run": "Our DFT code, r²SCAN DFPT Γ-point phonons, permittivity and Born charges with their ground state (3 atoms, 320 k-points, 1,352-point k-mesh for the density and further k-points of its own for the field's response): 67 s on 4 vCPUs (Intel Xeon)", "notes_on_the_results": {"notes": ["In r²SCAN, whose gaps are usually too narrow, the least direct gap is only 1.43 eV, so ε∞, which screens the LO–TO splitting, may be too large."]}}, {"method": "r²SCAN+D3", "program": "our DFT code", "structure_from": "r²SCAN+D3", "calculation": "lattice dynamics at Γ", "values": {"highest phonon at Γ without LO–TO splitting": 252}, "vCPU_hours": 0.029, "longest_run": "Our DFT code, r²SCAN+D3 DFPT Γ-point phonons with their ground state (3 atoms, 320 k-points): 26 s on 4 vCPUs (AMD EPYC)"}, {"method": "r²SCAN+D3", "program": "our DFT code", "structure_from": "r²SCAN+D3", "calculation": "the dielectric response", "qualified_as": {"TO phonon at Γ": "the highest polar mode's", "LO phonon at Γ": "the highest of several in any direction"}, "caution": "Some of these results are doubtful; see the notes after them.", "values": {"highest phonon at Γ with LO–TO splitting": 265, "TO phonon at Γ": 252, "LO phonon at Γ": 265}, "vCPU_hours": 0.096, "longest_run": "Our DFT code, r²SCAN+D3 DFPT Γ-point phonons, permittivity and Born charges with their ground state (3 atoms, 320 k-points, 1,152-point k-mesh for the density and further k-points of its own for the field's response): 86 s on 4 vCPUs (Intel Xeon)", "notes_on_the_results": {"notes": ["In r²SCAN+D3, whose gaps are usually too narrow, the least direct gap is only 1.34 eV, so ε∞, which screens the LO–TO splitting, may be too large."]}}, {"method": "r²SCAN+D4", "program": "our DFT code", "structure_from": "r²SCAN+D4", "calculation": "lattice dynamics at Γ", "values": {"highest phonon at Γ without LO–TO splitting": 251}, "vCPU_hours": 0.013, "longest_run": "Our DFT code, r²SCAN+D4 finite-difference Γ-point phonons with their ground state (3 atoms, 320 k-points): 12 s on 4 vCPUs (AMD EPYC)"}, {"method": "r²SCAN+D4", "program": "our DFT code", "structure_from": "r²SCAN+D4", "calculation": "the dielectric response", "qualified_as": {"TO phonon at Γ": "the highest polar mode's", "LO phonon at Γ": "the highest of several in any direction"}, "caution": "Some of these results are doubtful; see the notes after them.", "values": {"highest phonon at Γ with LO–TO splitting": 263, "TO phonon at Γ": 251, "LO phonon at Γ": 263}, "vCPU_hours": 0.1, "longest_run": "Our DFT code, r²SCAN DFPT permittivity and Born charges with their ground state (3 atoms, 320 k-points, 1,352-point k-mesh for the density and further k-points of its own for the field's response): 68 s on 4 vCPUs (Intel Xeon)", "notes_on_the_results": {"notes": ["In r²SCAN, whose gaps are usually too narrow, the least direct gap is only 1.42 eV, so ε∞, which screens the LO–TO splitting, may be too large."]}}, {"method": "r²SCAN+rVV10", "program": "our DFT code", "structure_from": "r²SCAN+rVV10", "calculation": "lattice dynamics at Γ", "values": {"highest phonon at Γ without LO–TO splitting": 251}, "vCPU_hours": 0.071, "longest_run": "Our DFT code, r²SCAN+rVV10 finite-difference Γ-point phonons with their ground state (3 atoms, 320 k-points): 16 s on 16 vCPUs (AMD EPYC)"}, {"method": "r²SCAN+rVV10", "program": "our DFT code", "structure_from": "r²SCAN+rVV10", "calculation": "the dielectric response", "qualified_as": {"TO phonon at Γ": "the highest polar mode's", "LO phonon at Γ": "the highest of several in any direction"}, "caution": "Some of these results are doubtful; see the notes after them.", "values": {"highest phonon at Γ with LO–TO splitting": 264, "TO phonon at Γ": 251, "LO phonon at Γ": 264}, "vCPU_hours": 0.12, "longest_run": "Our DFT code, r²SCAN DFPT permittivity and Born charges with their ground state (3 atoms, 320 k-points, 1,352-point k-mesh for the density and further k-points of its own for the field's response): 72 s on 4 vCPUs (Intel Xeon)", "notes_on_the_results": {"notes": ["In r²SCAN, whose gaps are usually too narrow, the least direct gap is only 1.34 eV, so ε∞, which screens the LO–TO splitting, may be too large."]}}, {"method": "r²SCAN+rVV10", "program": "VASP 6.6.1", "structure_from": "r²SCAN+rVV10", "calculation": "the dielectric response", "qualified_as": {"TO phonon at Γ": "the highest polar mode's", "LO phonon at Γ": "the highest of several in any direction"}, "notes": ["The repeat took the electronic permittivity from our DFT code, so it doesn't test that."], "values": {"highest phonon at Γ with LO–TO splitting": 264, "TO phonon at Γ": 252, "LO phonon at Γ": 264}}, {"method": "r²SCAN+rVV10, harmonic", "program": "our DFT code", "structure_from": "r²SCAN+rVV10", "calculation": "harmonic phonons", "values": {"highest phonon at Γ without LO–TO splitting": 251, "highest phonon at Γ with LO–TO splitting": 264}, "vCPU_hours": 4.6, "longest_run": "Our DFT code, r²SCAN DFPT permittivity and Born charges with their ground state (3 atoms, 320 k-points, 1,568-point k-mesh for the field's response in a reduced basis): 4.8 min on 4 vCPUs (Intel Xeon)"}, {"method": "r²SCAN-L", "program": "VASP 6.6.1", "structure_from": "r²SCAN-L", "calculation": "lattice dynamics at Γ", "values": {"highest phonon at Γ without LO–TO splitting": 247}}, {"method": "SCAN", "program": "VASP 6.6.1", "structure_from": "SCAN", "calculation": "lattice dynamics at Γ", "values": {"highest phonon at Γ without LO–TO splitting": 249}}], "hybrid functionals": [{"method": "B3LYP", "program": "our DFT code", "structure_from": "B3LYP", "calculation": "lattice dynamics at Γ", "caution": "Some of these results are doubtful; see the notes after them.", "values": {"highest phonon at Γ without LO–TO splitting": 251}, "vCPU_hours": 1.3, "longest_run": "Our DFT code, B3LYP DFPT Γ-point phonons with their ground state (3 atoms, 243 k-points): 2.4 min on 32 vCPUs (Intel Xeon)"}, {"method": "B3LYP", "program": "our DFT code", "structure_from": "B3LYP", "calculation": "the dielectric response", "qualified_as": {"TO phonon at Γ": "the highest polar mode's", "LO phonon at Γ": "the highest of several in any direction"}, "caution": "Some of these results are doubtful; see the notes after them.", "values": {"highest phonon at Γ with LO–TO splitting": 255, "TO phonon at Γ": 251, "LO phonon at Γ": 255}, "vCPU_hours": 3.1, "longest_run": "Our DFT code, B3LYP DFPT Γ-point phonons with their ground state (3 atoms, 192 k-points): 2.4 min on 32 vCPUs (AMD EPYC)", "notes_on_the_results": {"notes": ["The field's k-mesh was a little too coarse. So the response is corrected by two thirds of the change that r²SCAN shows from that mesh to a converged one, since HSE06's electronic permittivity changed by about that share in our tests."]}}, {"method": "HSE06", "program": "our DFT code", "structure_from": "HSE06", "calculation": "lattice dynamics at Γ", "values": {"highest phonon at Γ without LO–TO splitting": 259}, "vCPU_hours": 1.5, "longest_run": "Our DFT code, HSE06 DFPT Γ-point phonons with their ground state (3 atoms, 320 k-points): 2.8 min on 32 vCPUs (AMD EPYC)"}, {"method": "HSE06", "program": "our DFT code", "structure_from": "HSE06", "calculation": "the dielectric response", "qualified_as": {"TO phonon at Γ": "the highest polar mode's", "LO phonon at Γ": "the highest of several in any direction"}, "values": {"highest phonon at Γ with LO–TO splitting": 268, "TO phonon at Γ": 259, "LO phonon at Γ": 268}, "vCPU_hours": 2.4, "longest_run": "Our DFT code, HSE06 DFPT permittivity and Born charges with their ground state (3 atoms, 144 k-points, 2,048-point k-mesh for the field's response in a reduced basis, 32-point k-mesh for the exact exchange in that response): 3.5 min on 16 vCPUs (AMD EPYC)"}, {"method": "HSE06+D3", "program": "our DFT code", "structure_from": "HSE06+D3", "calculation": "lattice dynamics at Γ", "values": {"highest phonon at Γ without LO–TO splitting": 268}, "vCPU_hours": 1.5, "longest_run": "Our DFT code, HSE06+D3 DFPT Γ-point phonons with their ground state (3 atoms, 450 k-points): 2.9 min on 32 vCPUs (Intel Xeon)"}, {"method": "HSE06+D3", "program": "our DFT code", "structure_from": "HSE06+D3", "calculation": "the dielectric response", "qualified_as": {"TO phonon at Γ": "the highest polar mode's", "LO phonon at Γ": "the highest of several in any direction"}, "values": {"highest phonon at Γ with LO–TO splitting": 282, "TO phonon at Γ": 268, "LO phonon at Γ": 282}, "vCPU_hours": 2.1, "longest_run": "Our DFT code, HSE06 DFPT permittivity and Born charges with their ground state (3 atoms, 144 k-points, 2,560-point k-mesh for the field's response in a reduced basis, 32-point k-mesh for the exact exchange in that response): 5.0 min on 16 vCPUs (AMD EPYC)"}, {"method": "HSEsol", "program": "our DFT code", "structure_from": "HSEsol", "calculation": "lattice dynamics at Γ", "values": {"highest phonon at Γ without LO–TO splitting": 262}, "vCPU_hours": 0.53, "longest_run": "Our DFT code, HSEsol DFPT Γ-point phonons with their ground state (3 atoms, 320 k-points): 2.0 min on 16 vCPUs (AMD EPYC)"}, {"method": "HSEsol", "program": "our DFT code", "structure_from": "HSEsol", "calculation": "the dielectric response", "qualified_as": {"TO phonon at Γ": "the highest polar mode's", "LO phonon at Γ": "the highest of several in any direction"}, "values": {"highest phonon at Γ with LO–TO splitting": 274, "TO phonon at Γ": 262, "LO phonon at Γ": 274}, "vCPU_hours": 3.6, "longest_run": "Our DFT code, HSEsol DFPT permittivity and Born charges with their ground state (3 atoms, 144 k-points, 1,568-point k-mesh for the field's response in a reduced basis, 32-point k-mesh for the exact exchange in that response): 9.7 min on 16 vCPUs (Intel Xeon)"}, {"method": "PBE0", "program": "our DFT code", "structure_from": "PBE0", "calculation": "lattice dynamics at Γ", "values": {"highest phonon at Γ without LO–TO splitting": 260}, "vCPU_hours": 1.1, "longest_run": "Our DFT code, PBE0 DFPT Γ-point phonons with their ground state (3 atoms, 320 k-points): 2.0 min on 32 vCPUs (Intel Xeon)"}, {"method": "PBE0", "program": "our DFT code", "structure_from": "PBE0", "calculation": "the dielectric response", "qualified_as": {"TO phonon at Γ": "the highest polar mode's", "LO phonon at Γ": "the highest of several in any direction"}, "caution": "Some of these results are doubtful; see the notes after them.", "values": {"highest phonon at Γ with LO–TO splitting": 270, "TO phonon at Γ": 260, "LO phonon at Γ": 270}, "vCPU_hours": 6.1, "longest_run": "Our DFT code, PBE0 DFPT Γ-point phonons with their ground state (3 atoms, 320 k-points): 5.1 min on 32 vCPUs (Intel Xeon)", "notes_on_the_results": {"notes": ["The field's k-mesh was a little too coarse. So the response is corrected by two thirds of the change that r²SCAN shows from that mesh to a converged one, since HSE06's electronic permittivity changed by about that share in our tests."]}}, {"method": "r²SCAN0", "program": "our DFT code", "structure_from": "r²SCAN0", "calculation": "lattice dynamics at Γ", "values": {"highest phonon at Γ without LO–TO splitting": 263}, "vCPU_hours": 1.1, "longest_run": "Our DFT code, r²SCAN0 DFPT Γ-point phonons with their ground state (3 atoms, 320 k-points): 2.1 min on 32 vCPUs (Intel Xeon)"}, {"method": "r²SCAN0", "program": "our DFT code", "structure_from": "r²SCAN0", "calculation": "the dielectric response", "qualified_as": {"TO phonon at Γ": "the highest polar mode's", "LO phonon at Γ": "the highest of several in any direction"}, "values": {"highest phonon at Γ with LO–TO splitting": 275, "TO phonon at Γ": 263, "LO phonon at Γ": 275}, "vCPU_hours": 6.0, "longest_run": "Our DFT code, r²SCAN0 DFPT permittivity and Born charges with their ground state (3 atoms, 450 k-points): 5.8 min on 32 vCPUs (Intel Xeon)"}, {"method": "r²SCANh", "program": "our DFT code", "structure_from": "r²SCANh", "calculation": "lattice dynamics at Γ", "values": {"highest phonon at Γ without LO–TO splitting": 254}, "vCPU_hours": 1.2, "longest_run": "Our DFT code, r²SCANh DFPT Γ-point phonons with their ground state (3 atoms, 320 k-points): 2.2 min on 32 vCPUs (AMD EPYC)"}, {"method": "r²SCANh", "program": "our DFT code", "structure_from": "r²SCANh", "calculation": "the dielectric response", "qualified_as": {"TO phonon at Γ": "the highest polar mode's", "LO phonon at Γ": "the highest of several in any direction"}, "caution": "Some of these results are doubtful; see the notes after them.", "values": {"highest phonon at Γ with LO–TO splitting": 266, "TO phonon at Γ": 254, "LO phonon at Γ": 266}, "vCPU_hours": 2.1, "longest_run": "Our DFT code, r²SCAN DFPT permittivity and Born charges with their ground state (3 atoms, 450 k-points): 1.9 min on 4 vCPUs (Intel Xeon)", "notes_on_the_results": {"notes": ["The field's k-mesh was a little too coarse. So the response is corrected by two thirds of the change that r²SCAN shows from that mesh to a converged one, since HSE06's electronic permittivity changed by about that share in our tests."]}}]}, "without_a_value": [{"methods": ["lattice dynamics at Γ, on AM05 in VASP"], "why": "Our set-up doesn't run it: It has no ground state to start from. The electrons did not reach self-consistency."}, {"methods": ["the dielectric response, on LDA in our DFT code"], "why": "Our set-up doesn't run it: A permittivity needs an insulator, and this crystal has no gap, or almost none. That goes by its ground state in LDA, and not by the real crystal."}, {"methods": ["the dielectric response, on PBEsol in our DFT code"], "why": "It ran, and gave no value of this that we count. Its report says: This tool's values are printed only as calculated, and are too unsure to count as results. In PBEsol the gap is only 0.09 eV, which is under the limit that we set for relying on the response to a field."}, {"methods": ["the dielectric response, on revPBE+D3 in our DFT code"], "why": "Our set-up doesn't run it: A permittivity needs an insulator, and this crystal has no gap, or almost none. That goes by its ground state in revPBE+D3, and not by the real crystal."}, {"methods": ["the dielectric response, on PBE+D3 in our DFT code"], "why": "Our set-up doesn't run it: A permittivity needs an insulator, and this crystal has no gap, or almost none. That goes by its ground state in PBE+D3, and not by the real crystal."}], "notes_on_the_results": {"notes_on_several_methods": [{"methods": ["BLYP", "revPBE", "RPBE", "B3LYP"], "note": "Its relaxation moved far from the starting structure, so its bonding may differ from the real crystal's."}, {"methods": ["BLYP", "revPBE", "RPBE", "B3LYP"], "note": "Its layers, chains or molecules are all but unbound in this functional, so its volume probably depends on where the relaxation stopped."}, {"methods": ["BLYP in our DFT code, on the structure from BLYP", "PBE in our DFT code, on the structure from PBE", "revPBE in our DFT code, on the structure from revPBE", "RPBE in our DFT code, on the structure from RPBE", "r²SCAN in our DFT code, on the structure from r²SCAN", "r²SCAN+D3 in our DFT code, on the structure from r²SCAN+D3"], "note": "The k-mesh may be coarse for the vibrations. It wasn't refined further, since a small error in their forces would change the static permittivity by under 4%."}]}}